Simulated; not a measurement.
{"formula": "Pa3WN7", "space_group": "C222_1", "property": "electric field gradients and quadrupole couplings", "method": {"name": "r²SCAN", "program": "dft", "known_error": "In our tests on 74 crystals, 83 quadrupole couplings of various elements lay typically 10% from the measured ones, and within 25% four times in five, though small ones can be far off."}, "notes": ["The gradients are for atoms at rest. Vzz is the tensor's principal value of largest size. A coupling is the size of eQVzz/h, for the isotope's tabulated quadrupole moment Q (Stone, IAEA, INDC(NDS)-0833, 2021). A site's number counts its element's sites in the structure's order. The gradients are calculated with harder PAW data than usual, which can change the gradients at elements other than Pa by about a tenth.", "Spin–orbit coupling is left out, which can move the gradients at and beside Pa and W. In our tests it moved some heavy elements' by next to nothing, and Bi's in Bi₂Se₃ by over half.", "The remaining notes are on the crystal's structure and ground state.", "Few compounds of Pa have been made, so a missing competing phase is likelier than usual.", "The gap in r²SCAN is typically 20 to 30% too narrow, by our tests."], "structure": {"cell": {"a": 7.526, "b": 10.609, "c": 7.48}, "sites": [["Pa", "4a", 0.0276, 0, 0], ["Pa", "8c", 0.2327, 0.2672, 0.7582], ["W", "4a", 0.5211, 0, 0], ["N", "4b", 0, 0.1256, 0.25], ["N", "4b", 0, 0.5677, 0.25], ["N", "4b", 0, 0.8614, 0.25], ["N", "8c", 0.1916, 0.3746, 0.0421], ["N", "8c", 0.2235, 0.3733, 0.482]], "relaxed_in": "r²SCAN", "starting_structure": "a calculated one from the Alexandria database"}, "values": {"sites": {"Pa1": {"Vzz_1e21_V_per_m2": 41.7, "asymmetry": 0.66, "Vzz_axis": "along a"}, "Pa2": {"Vzz_1e21_V_per_m2": 38.3, "asymmetry": 0.64, "Vzz_axis": "at 71° to its shortest bond (to N)"}, "W": {"Vzz_1e21_V_per_m2": -22.8, "asymmetry": 0.6}, "N1": {"Vzz_1e21_V_per_m2": -0.21, "asymmetry": 0.56, "isotope": "14N", "quadrupole_coupling_size_MHz": 0.104, "highest_NQR_line_MHz": 0.092}, "N2": {"Vzz_1e21_V_per_m2": -1.89, "asymmetry": 0.47, "isotope": "14N", "quadrupole_coupling_size_MHz": 0.932, "highest_NQR_line_MHz": 0.809}, "N3": {"Vzz_1e21_V_per_m2": -1.57, "asymmetry": 0.42, "isotope": "14N", "quadrupole_coupling_size_MHz": 0.778, "highest_NQR_line_MHz": 0.665}, "N4": {"Vzz_1e21_V_per_m2": -2.87, "asymmetry": 0.52, "isotope": "14N", "quadrupole_coupling_size_MHz": 1.42, "highest_NQR_line_MHz": 1.25}, "N5": {"Vzz_1e21_V_per_m2": 0.95, "asymmetry": 0.34, "isotope": "14N", "quadrupole_coupling_size_MHz": 0.471, "highest_NQR_line_MHz": 0.393}}}, "ground_state": {"method": "r²SCAN", "program": "dft", "energy_above_hull_meV_per_atom": 17, "magnetic_order": "none"}, "run_times": {"this_property": ["r²SCAN single point with electric field gradients (22 atoms, 128 k-points, 800 eV cutoff): 8.6 min on 4 vCPUs (Intel Xeon)."]}}